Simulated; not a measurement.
{"formula": "Fe13Ge3", "space_group": "Amm2", "property": "magnetic ground state among collinear orders", "method": {"name": "r²SCAN", "program": "dft", "known_error": "On metals of V to Ni other than oxides and halides in our tests, it told rightly whether a magnet has a net moment or is an antiferromagnet in 82 of 96, made strong magnets' net moments 14% too large on average, and gave moments to 13 of 22 that have no magnetic order. Its competing phases and elements may have used any of our builds. Put on one zero, their energies agreed within 0.13 meV per atom in nine of ten, but about one magnetic run in fifty ended in another state."}, "notes": ["The moments are spins alone, and a site's is that within a sphere whose radius is about 0.4 of its atom's shortest bond.", "A label such as Fe1 counts that element's sites, in the structure's order.", "Moments that are too large can reverse the polarisation's sign, as they do in iron.", "r²SCAN puts the magnetic metals Cr, Fe and Co too low in energy beside many of their compounds, so one that has been made can seem unstable, most of all where that element is among its competing phases.", "In our tests r²SCAN made most magnetic metals' net moments too large, a few by over half. A weak moment can be several times too large, and even a large one may not be real."], "caution": "Some of these results are doubtful; see the notes after them.", "structure": {"cell": {"a": 6.085, "b": 7.932, "c": 8.102}, "sites": [["Fe", "2a", 0, 0, 0], ["Fe", "2a", 0, 0, 0.4884], ["Fe", "2b", 0.5, 0, 0.4933], ["Fe", "4c", 0.2437, 0, 0.2539], ["Fe", "4d", 0, 0.251, 0.7494], ["Fe", "4e", 0.5, 0.2499, 0.2504], ["Fe", "8f", 0.2489, 0.2499, 0.4982], ["Ge", "2b", 0.5, 0, 0.0242], ["Ge", "4c", 0.2444, 0, 0.7331]], "relaxed_in": "r²SCAN", "starting_structure": "a calculated one from the Alexandria database"}, "values": {"magnetic_order": "ferromagnetic", "kind_of_order_is_decided_in_this_method": true, "net_moment_μB_per_formula_unit": 33.7, "magnetisation_T": 2.01, "site_moments_μB": {"Fe1": 2.85, "Fe2": 2.62, "Fe3": 2.73, "Fe4": 2.74, "Fe5": 2.72, "Fe6": 2.68, "Fe7": 2.73, "Ge1": -0.07, "Ge2": -0.09}, "spin_polarisation_at_fermi_level_percent": -40, "list_of_orders": [{"order": "parallel spins", "energy_meV_per_magnetic_atom": 0}, {"order": "spins opposed in none of the Fe2–Fe4 pairs at 2.41 Å, none of the Fe3–Fe4 pairs at 2.49 Å, all of the Fe1–Fe7 pairs at 2.49 Å and all of the Fe1–Fe4 pairs at 2.54 Å", "energy_meV_per_magnetic_atom": 80}, {"order": "spins opposed in all of the Fe2–Fe4 pairs at 2.41 Å, none of the Fe3–Fe4 pairs at 2.49 Å, none of the Fe1–Fe7 pairs at 2.49 Å and none of the Fe1–Fe4 pairs at 2.54 Å", "energy_meV_per_magnetic_atom": 84}]}, "ground_state": {"method": "r²SCAN", "program": "dft", "energy_above_hull_meV_per_atom": 57}, "notes_on_the_results": {"notes": ["By their coarse meshes of k-points, the list's energies can be several meV off.", "The polarisation is averaged over about 0.1 eV, and is negative since it favours the minority spin.", "Another structure of this formula, one from the Materials Project in space group Pm-3m, lies 26 meV per atom below the crystal.", "This is the lowest state found from 51 collinear starts. The list's distances and energies, per Fe, are from rougher runs with fewer k-points, on the structure relaxed from parallel spins. With the two compared states relaxed and with the full k-points, the best other state lies 78 meV per Fe higher. The list leaves out further states, from +88 up."]}}